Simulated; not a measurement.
{"material": "amorphous Al₀.₅Hf₀.₅O₁.₀₇N₀.₄₆ on Si", "family": "amorphous insulators on silicon, germanium and other cubic channels", "design": {"channel": "Si", "host": "Hf", "guest": "Al", "share": 0.5, "nitrogen": 0.3}, "what": "one periodic stack of amorphous Al₀.₅Hf₀.₅O₁.₀₇N₀.₄₆ and Si(001), with two interfaces", "formula": "Al25Hf25N27O63Si88", "method": "A stack is periodic, with two abrupt interfaces on Si(001), and has no native oxide, interlayer, hydrogen or fixed charge. The insulator has just enough extra anions to take the electrons of the faces' cut bonds. The insulator was melted and quenched between the faces by the learned potential PET-MAD, with every mass set to 25 u, under restraints that keep the channel whole, its back bonds free of anions, the anions apart and the film unpolarised. Then r²SCAN relaxed it for up to about eight steps at one k-point, with the channel's inner planes held, and lined up the two sides by the potentials at their atoms. The insulator's edges are medians over 6 cells of the glass alone, which PET-MAD quenched and r²SCAN relaxed. They are from PBE0 with 1/ε∞ of exact exchange, in one snapshot of PET-MAD's zero-point and 300 K vibrations. The channel's edges are HSE06's at r²SCAN's lattice, with the valence edge raised as spin–orbit coupling raises r²SCAN's. The code is our DFT code, but for the channel's lattice and spin–orbit shift and the glass's ε∞, which are VASP's.", "check_against_measurements": {"summary": "This method failed its check, against internal photoemission from one group on 12 channels and photoemission from seven groups on silicon. Between channels, a change in the insulator's conduction edge over the channel's valence edge was 0.68 eV off (root mean square), where 0.5 was allowed and predicting no change gives 0.70. A change of insulator was 0.69 eV off for electrons, against 0.64, and 0.87 for holes, against 0.92. Without silica, both were about twice as far off as predicting no change. Against internal photoemission, the conduction edges of insulators other than silica lay 0.5 eV too low on silicon, on average, and 0.5 eV too high on germanium. Barriers for holes were 0.7 eV too high on average, and Al₂O₃'s and HfO₂'s on silicon 0.9 to 2.3 eV too high. Nine of the alloy channels weren't compared, SiGe among them. The channel's gap, which the barrier for electrons subtracts, is unchecked, as are the density, the permittivity and the bonds.", "properties": {}}, "caveats": ["The potential feels no long-range field, and it sets where the ions near the interface end up, and so the interface's dipole. Melting eight pairs again in r²SCAN moved their mean barriers by up to 0.7 eV, and the standard errors leave that out.", "A stack has a gap if r²SCAN gives it over 0.3 eV at its one k-point. The others are averaged in, and the mean is unsound if they are the majority.", "By our own rule, a cell is partly crystallised if its cations' strongest Bragg peak is over half a perfect crystal's. Glassy ones have 0.15 to 0.4 of it, and some lie between.", "The hybrid's gaps of these glasses can miss those of real films by about 2 eV either way. Silica's is 9.9 eV against a measured 8.9 (Afanas'ev and Stesmans, 2000)."], "against_photoemission": "This very pair wasn't compared. In the check's Al₂Hf₂O₇ on Si, the insulator's conduction edge over the channel's valence edge is 0.76 eV below one group's measured value, and the barrier for holes is 1.77 eV above one group's measured value. Nitrogen moves the valence edge, and this design may miss by another amount.", "this_stack": {"electron_barrier_ev": 0.449, "hole_barrier_ev": 3.209, "r2scan_gap_at_one_k_point_ev": 0.879}, "mean_of_all_stacks": {"electron_barrier_ev": 1.08, "hole_barrier_ev": 2.577, "percent_with_a_gap": 100.0}, "partly_crystallised": false, "strongest_bragg_peak_of_the_cations": 0.416, "mean_atom_of_the_channel_faces": {"bonds_to_insulator_anions": 2.0, "bonds_to_insulator_cations": 0.062, "bonds_along_the_face": 0.0, "share_with_under_four_bonds": 0.0}, "largest_force_left_ev_angstrom": 0.095, "quench_ps": 13.8, "structure_from_learned_potential": {"lattice_angstrom": [[10.88, 0.0, 0.0], [0.0, 10.88, 0.0], [0.0, 0.0, 30.294]], "sites_fractional": [["Si", 0.9915, 0.9825, 0.4505], ["Si", 0.2863, 0.262, 0.4521], ["Si", 0.9999, 0.493, 0.4533], ["Si", 0.2896, 0.7694, 0.4545], ["Si", 0.4824, 0.9857, 0.4431], ["Si", 0.8006, 0.2757, 0.4509], ["Si", 0.4982, 0.475, 0.4557], ["Si", 0.7728, 0.7742, 0.4507], ["Si", 0.1386, 0.3788, 0.4089], ["Si", 0.3731, 0.1242, 0.3998], ["Si", 0.1365, 0.8702, 0.4083], ["Si", 0.3871, 0.6207, 0.4089], ["Si", 0.6385, 0.372, 0.4085], ["Si", 0.8903, 0.1269, 0.4047], ["Si", 0.6299, 0.874, 0.4037], ["Si", 0.8816, 0.627, 0.4071], ["Si", 0.0112, 0.2553, 0.3606], ["Si", 0.2453, 0.9982, 0.3588], ["Si", 0.0046, 0.7517, 0.3612], ["Si", 0.2561, 0.5041, 0.3615], ["Si", 0.5067, 0.2533, 0.3603], ["Si", 0.7539, 0.005, 0.3603], ["Si", 0.5037, 0.7474, 0.3602], ["Si", 0.7534, 0.5034, 0.3613], ["Si", 0.125, 0.125, 0.3142], ["Si", 0.375, 0.375, 0.3142], ["Si", 0.125, 0.625, 0.3142], ["Si", 0.375, 0.875, 0.3142], ["Si", 0.625, 0.125, 0.3142], ["Si", 0.875, 0.375, 0.3142], ["Si", 0.625, 0.625, 0.3142], ["Si", 0.875, 0.875, 0.3142], ["Si", 0.0, 0.0, 0.2694], ["Si", 0.25, 0.25, 0.2694], ["Si", 0.0, 0.5, 0.2694], ["Si", 0.25, 0.75, 0.2694], ["Si", 0.5, 0.0, 0.2694], ["Si", 0.75, 0.25, 0.2694], ["Si", 0.5, 0.5, 0.2694], ["Si", 0.75, 0.75, 0.2694], ["Si", 0.125, 0.375, 0.2245], ["Si", 0.375, 0.125, 0.2245], ["Si", 0.125, 0.875, 0.2245], ["Si", 0.375, 0.625, 0.2245], ["Si", 0.625, 0.375, 0.2245], ["Si", 0.875, 0.125, 0.2245], ["Si", 0.625, 0.875, 0.2245], ["Si", 0.875, 0.625, 0.2245], ["Si", 0.0, 0.25, 0.1796], ["Si", 0.25, 0.0, 0.1796], ["Si", 0.0, 0.75, 0.1796], ["Si", 0.25, 0.5, 0.1796], ["Si", 0.5, 0.25, 0.1796], ["Si", 0.75, 0.0, 0.1796], ["Si", 0.5, 0.75, 0.1796], ["Si", 0.75, 0.5, 0.1796], ["Si", 0.125, 0.125, 0.1347], ["Si", 0.375, 0.375, 0.1347], ["Si", 0.125, 0.625, 0.1347], ["Si", 0.375, 0.875, 0.1347], ["Si", 0.625, 0.125, 0.1347], ["Si", 0.875, 0.375, 0.1347], ["Si", 0.625, 0.625, 0.1347], ["Si", 0.875, 0.875, 0.1347], ["Si", 0.9946, 0.0042, 0.0881], ["Si", 0.2499, 0.2516, 0.0889], ["Si", 0.0023, 0.4953, 0.0894], ["Si", 0.2456, 0.7565, 0.0882], ["Si", 0.4966, 0.0013, 0.0916], ["Si", 0.7468, 0.2553, 0.0866], ["Si", 0.4959, 0.5004, 0.0882], ["Si", 0.7533, 0.7515, 0.0905], ["Si", 0.1301, 0.3768, 0.0422], ["Si", 0.3713, 0.1194, 0.045], ["Si", 0.111, 0.8754, 0.0413], ["Si", 0.3769, 0.6365, 0.0444], ["Si", 0.6058, 0.3676, 0.0394], ["Si", 0.88, 0.135, 0.0409], ["Si", 0.6275, 0.884, 0.0491], ["Si", 0.878, 0.6234, 0.0462], ["Si", 0.0345, 0.2307, 0.9933], ["Si", 0.2326, 0.0113, 0.0], ["Si", 0.0076, 0.7296, 0.9955], ["Si", 0.2329, 0.5328, 0.0011], ["Si", 0.4897, 0.2178, 0.9904], ["Si", 0.7191, 0.0341, 0.0034], ["Si", 0.528, 0.7448, 0.0018], ["Si", 0.7234, 0.523, 0.0063], ["N", 0.4937, 0.7713, 0.5583], ["Hf", 0.4514, 0.1356, 0.6174], ["Hf", 0.1505, 0.224, 0.8127], ["Al", 0.7382, 0.2307, 0.8588], ["O", 0.0582, 0.8161, 0.7253], ["O", 0.8721, 0.1416, 0.8677], ["N", 0.5205, 0.8079, 0.9518], ["O", 0.4737, 0.765, 0.7381], ["Al", 0.6035, 0.357, 0.7039], ["Al", 0.1457, 0.8165, 0.5824], ["O", 0.6953, 0.5921, 0.5808], ["O", 0.786, 0.8189, 0.5965], ["N", 0.745, 0.2351, 0.7021], ["O", 0.75, 0.0001, 0.55], ["O", 0.2957, 0.9751, 0.9493], ["Al", 0.4463, 0.6009, 0.7263], ["N", 0.0769, 0.0389, 0.8267], ["O", 0.5502, 0.5322, 0.5021], ["N", 0.2744, 0.4811, 0.9503], ["O", 0.7287, 0.2618, 0.8023], ["O", 0.8146, 0.351, 0.5906], ["O", 0.6126, 0.129, 0.9838], ["O", 0.0327, 0.033, 0.5006], ["N", 0.4734, 0.294, 0.6653], ["Hf", 0.4178, 0.6913, 0.6159], ["O", 0.226, 0.9343, 0.5522], ["Al", 0.2726, 0.1345, 0.9222], ["O", 0.6635, 0.9455, 0.7233], ["O", 0.8113, 0.7105, 0.7494], ["Al", 0.4178, 0.8899, 0.9178], ["N", 0.5866, 0.5097, 0.7346], ["O", 0.6204, 0.4538, 0.828], ["Al", 0.8952, 0.418, 0.931], ["O", 0.991, 0.5319, 0.9058], ["Hf", 0.5191, 0.884, 0.6882], ["O", 0.4668, 0.5101, 0.6002], ["Al", 0.0006, 0.2364, 0.8886], ["N", 0.2377, 0.8645, 0.7864], ["O", 0.9826, 0.3357, 0.6688], ["O", 0.7713, 0.9633, 0.9603], ["N", 0.0343, 0.2127, 0.7564], ["O", 0.2395, 0.6848, 0.5858], ["O", 0.0051, 0.3432, 0.8399], ["N", 0.4608, 0.0293, 0.5593], ["O", 0.7827, 0.3606, 0.89], ["N", 0.5897, 0.7514, 0.646], ["Al", 0.3056, 0.4747, 0.8117], ["Hf", 0.7577, 0.0625, 0.6723], ["N", 0.596, 0.0224, 0.6401], ["O", 0.3569, 0.2791, 0.584], ["O", 0.7734, 0.4885, 0.9565], ["Hf", 0.6891, 0.8652, 0.9161], ["O", 0.5072, 0.276, 0.7528], ["N", 0.7324, 0.7384, 0.5045], ["N", 0.4018, 0.2316, 0.9423], ["O", 0.2021, 0.4547, 0.5665], ["Al", 0.3438, 0.9893, 0.766], ["Hf", 0.3628, 0.2127, 0.7167], ["Al", 0.383, 0.8894, 0.5332], ["N", 0.221, 0.3103, 0.6808], ["O", 0.352, 0.8418, 0.65], ["O", 0.2883, 0.1407, 0.7779], ["N", 0.3363, 0.6107, 0.7776], ["Hf", 0.16, 0.5971, 0.9146], ["Hf", 0.3437, 0.4086, 0.6374], ["O", 0.0621, 0.5383, 0.4985], ["Hf", 0.6955, 0.5765, 0.7826], ["Hf", 0.7762, 0.183, 0.5619], ["Al", 0.1703, 0.5979, 0.5367], ["Al", 0.2195, 0.3021, 0.5529], ["Al", 0.2433, 0.9609, 0.6648], ["O", 0.7013, 0.4248, 0.6575], ["O", 0.5494, 0.9638, 0.8897], ["O", 0.3589, 0.8059, 0.8699], ["Al", 0.9074, 0.6005, 0.7189], ["O", 0.0747, 0.5737, 0.7168], ["N", 0.3857, 0.8888, 0.4724], ["N", 0.3744, 0.0221, 0.708], ["O", 0.1074, 0.7669, 0.8802], ["N", 0.1332, 0.6448, 0.9813], ["Al", 0.7425, 0.691, 0.6277], ["O", 0.2513, 0.7019, 0.5007], ["O", 0.2, 0.3879, 0.7791], ["O", 0.1126, 0.1882, 0.5743], ["N", 0.5972, 0.2448, 0.5703], ["N", 0.8846, 0.4582, 0.7569], ["N", 0.2618, 0.1979, 0.5051], ["Al", 0.9562, 0.4894, 0.8155], ["Al", 0.8307, 0.3088, 0.6491], ["Al", 0.5481, 0.3139, 0.8087], ["N", 0.8825, 0.1412, 0.6285], ["O", 0.1495, 0.128, 0.9751], ["O", 0.5259, 0.4849, 0.915], ["Al", 0.9857, 0.8146, 0.6712], ["O", 0.1065, 0.8651, 0.6365], ["O", 0.0201, 0.7649, 0.5529], ["Hf", 0.0482, 0.0075, 0.7553], ["O", 0.8959, 0.387, 0.4628], ["O", 0.8337, 0.5775, 0.8396], ["N", 0.8752, 0.9915, 0.7758], ["O", 0.942, 0.763, 0.9487], ["Hf", 0.1598, 0.6904, 0.7629], ["O", 0.3661, 0.5682, 0.6755], ["O", 0.5978, 0.6974, 0.819], ["O", 0.7351, 0.6867, 0.9079], ["O", 0.8844, 0.6736, 0.6646], ["O", 0.8709, 0.917, 0.6884], ["O", 0.0615, 0.6137, 0.8081], ["N", 0.9764, 0.2834, 0.9453], ["Hf", 0.6158, 0.9069, 0.5853], ["Hf", 0.6352, 0.4222, 0.5966], ["Hf", 0.3776, 0.3944, 0.906], ["N", 0.8839, 0.879, 0.465], ["Hf", 0.8498, 0.266, 0.756], ["O", 0.6276, 0.6329, 0.9976], ["Al", 0.7993, 0.875, 0.7418], ["O", 0.4088, 0.3517, 0.4721], ["O", 0.5741, 0.1917, 0.8521], ["O", 0.7768, 0.2209, 0.4998], ["Al", 0.16, 0.0751, 0.531], ["Hf", 0.9124, 0.7231, 0.8838], ["O", 0.2593, 0.5145, 0.8652], ["N", 0.8349, 0.8802, 0.8674], ["Hf", 0.4365, 0.7648, 0.8075], ["O", 0.5466, 0.0916, 0.4752], ["Al", 0.6097, 0.6576, 0.5322], ["Al", 0.9037, 0.0026, 0.8364], ["Hf", 0.4726, 0.1873, 0.522], ["Hf", 0.6803, 0.5211, 0.8877], ["Hf", 0.1969, 0.9059, 0.8507], ["Al", 0.4831, 0.0575, 0.8505], ["O", 0.4679, 0.9625, 0.8026], ["O", 0.1659, 0.2168, 0.885], ["O", 0.3276, 0.0481, 0.8722], ["O", 0.1112, 0.0481, 0.6902], ["Hf", 0.077, 0.1779, 0.6423], ["O", 0.2721, 0.0906, 0.631], ["Hf", 0.0939, 0.3821, 0.7219], ["Hf", 0.8654, 0.8482, 0.5325], ["O", 0.398, 0.3525, 0.8326]]}, "structure_after_r2scan": {"lattice_angstrom": [[10.88, 0.0, 0.0], [0.0, 10.88, 0.0], [0.0, 0.0, 30.294]], "sites_fractional": [["Si", 0.9879, 0.9801, 0.4503], ["Si", 0.2822, 0.262, 0.4508], ["Si", 0.9952, 0.4903, 0.4509], ["Si", 0.2847, 0.768, 0.4537], ["Si", 0.4792, 0.9842, 0.4418], ["Si", 0.7951, 0.2746, 0.4492], ["Si", 0.4951, 0.4742, 0.4545], ["Si", 0.7712, 0.7714, 0.4495], ["Si", 0.1361, 0.3776, 0.4078], ["Si", 0.3712, 0.1238, 0.3994], ["Si", 0.1342, 0.8703, 0.4082], ["Si", 0.3845, 0.6205, 0.4087], ["Si", 0.6353, 0.3721, 0.4077], ["Si", 0.887, 0.125, 0.4047], ["Si", 0.6282, 0.8733, 0.4037], ["Si", 0.879, 0.626, 0.406], ["Si", 0.0087, 0.2531, 0.3601], ["Si", 0.244, 0.997, 0.3583], ["Si", 0.0033, 0.7516, 0.3606], ["Si", 0.2553, 0.5033, 0.3608], ["Si", 0.5048, 0.2528, 0.3597], ["Si", 0.7527, 0.0033, 0.3598], ["Si", 0.5026, 0.7469, 0.3599], ["Si", 0.7521, 0.5023, 0.3604], ["Si", 0.125, 0.125, 0.3142], ["Si", 0.375, 0.375, 0.3142], ["Si", 0.125, 0.625, 0.3142], ["Si", 0.375, 0.875, 0.3142], ["Si", 0.625, 0.125, 0.3142], ["Si", 0.875, 0.375, 0.3142], ["Si", 0.625, 0.625, 0.3142], ["Si", 0.875, 0.875, 0.3142], ["Si", 0.0, 0.0, 0.2694], ["Si", 0.25, 0.25, 0.2694], ["Si", 0.0, 0.5, 0.2694], ["Si", 0.25, 0.75, 0.2694], ["Si", 0.5, 0.0, 0.2694], ["Si", 0.75, 0.25, 0.2694], ["Si", 0.5, 0.5, 0.2694], ["Si", 0.75, 0.75, 0.2694], ["Si", 0.125, 0.375, 0.2245], ["Si", 0.375, 0.125, 0.2245], ["Si", 0.125, 0.875, 0.2245], ["Si", 0.375, 0.625, 0.2245], ["Si", 0.625, 0.375, 0.2245], ["Si", 0.875, 0.125, 0.2245], ["Si", 0.625, 0.875, 0.2245], ["Si", 0.875, 0.625, 0.2245], ["Si", 0.0, 0.25, 0.1796], ["Si", 0.25, 0.0, 0.1796], ["Si", 0.0, 0.75, 0.1796], ["Si", 0.25, 0.5, 0.1796], ["Si", 0.5, 0.25, 0.1796], ["Si", 0.75, 0.0, 0.1796], ["Si", 0.5, 0.75, 0.1796], ["Si", 0.75, 0.5, 0.1796], ["Si", 0.125, 0.125, 0.1347], ["Si", 0.375, 0.375, 0.1347], ["Si", 0.125, 0.625, 0.1347], ["Si", 0.375, 0.875, 0.1347], ["Si", 0.625, 0.125, 0.1347], ["Si", 0.875, 0.375, 0.1347], ["Si", 0.625, 0.625, 0.1347], ["Si", 0.875, 0.875, 0.1347], ["Si", 0.9936, 0.004, 0.0882], ["Si", 0.248, 0.2516, 0.0888], ["Si", 1.0, 0.4962, 0.0893], ["Si", 0.2443, 0.7555, 0.0881], ["Si", 0.4956, 0.0014, 0.0914], ["Si", 0.7452, 0.2549, 0.0866], ["Si", 0.4946, 0.5009, 0.0881], ["Si", 0.7514, 0.7524, 0.0904], ["Si", 0.1252, 0.3747, 0.0417], ["Si", 0.367, 0.1173, 0.0448], ["Si", 0.1061, 0.8716, 0.041], ["Si", 0.3717, 0.6329, 0.0435], ["Si", 0.6016, 0.365, 0.0392], ["Si", 0.875, 0.1313, 0.0404], ["Si", 0.6231, 0.8814, 0.0485], ["Si", 0.8728, 0.6215, 0.0457], ["Si", 0.0276, 0.2289, 0.9933], ["Si", 0.2264, 0.0089, 0.0003], ["Si", 0.0011, 0.7264, 0.995], ["Si", 0.2257, 0.5296, 0.0003], ["Si", 0.4836, 0.2137, 0.9899], ["Si", 0.7132, 0.0308, 0.0025], ["Si", 0.5224, 0.7417, 0.0021], ["Si", 0.7168, 0.521, 0.0064], ["N", 0.4901, 0.77, 0.5564], ["Hf", 0.4454, 0.1354, 0.6151], ["Hf", 0.1422, 0.2193, 0.8128], ["Al", 0.7272, 0.2267, 0.8583], ["O", 0.0537, 0.8144, 0.7238], ["O", 0.862, 0.1385, 0.8665], ["N", 0.512, 0.8043, 0.9516], ["O", 0.4643, 0.7606, 0.7367], ["Al", 0.5914, 0.3526, 0.7031], ["Al", 0.143, 0.8154, 0.5816], ["O", 0.6892, 0.5913, 0.5801], ["O", 0.785, 0.8151, 0.596], ["N", 0.7338, 0.2327, 0.7015], ["O", 0.7481, 0.9955, 0.5494], ["O", 0.2863, 0.9716, 0.9486], ["Al", 0.4366, 0.5969, 0.7257], ["N", 0.0669, 0.0346, 0.825], ["O", 0.5478, 0.5278, 0.5017], ["N", 0.2632, 0.477, 0.9489], ["O", 0.7177, 0.2584, 0.8016], ["O", 0.8054, 0.3465, 0.5898], ["O", 0.6061, 0.1248, 0.982], ["O", 0.0265, 0.0297, 0.501], ["N", 0.4611, 0.2925, 0.6645], ["Hf", 0.4123, 0.6894, 0.614], ["O", 0.2203, 0.9344, 0.5515], ["Al", 0.264, 0.131, 0.9224], ["O", 0.6555, 0.9408, 0.7221], ["O", 0.802, 0.7068, 0.7493], ["Al", 0.4082, 0.8845, 0.9178], ["N", 0.5773, 0.5046, 0.7341], ["O", 0.6096, 0.4482, 0.8278], ["Al", 0.8864, 0.4145, 0.9311], ["O", 0.9809, 0.5276, 0.9047], ["Hf", 0.5098, 0.8813, 0.6875], ["O", 0.4605, 0.5079, 0.6], ["Al", 0.9896, 0.2332, 0.8882], ["N", 0.2308, 0.8581, 0.7865], ["O", 0.9711, 0.3337, 0.6685], ["O", 0.7634, 0.9611, 0.9585], ["N", 0.0242, 0.2093, 0.7552], ["O", 0.2384, 0.6862, 0.5854], ["O", 0.9964, 0.3384, 0.839], ["N", 0.455, 0.0271, 0.5583], ["O", 0.774, 0.3555, 0.8894], ["N", 0.5835, 0.7549, 0.6435], ["Al", 0.2942, 0.4692, 0.8109], ["Hf", 0.7493, 0.0591, 0.6722], ["N", 0.5893, 0.0222, 0.639], ["O", 0.3483, 0.2806, 0.5826], ["O", 0.7635, 0.4851, 0.9558], ["Hf", 0.6776, 0.862, 0.9157], ["O", 0.4939, 0.2708, 0.7518], ["N", 0.7312, 0.7356, 0.5037], ["N", 0.3947, 0.2284, 0.9416], ["O", 0.1911, 0.4586, 0.5648], ["Al", 0.3344, 0.9849, 0.7654], ["Hf", 0.3499, 0.2072, 0.7144], ["Al", 0.3777, 0.8876, 0.5318], ["N", 0.2092, 0.3076, 0.6791], ["O", 0.346, 0.8409, 0.6482], ["O", 0.2738, 0.134, 0.776], ["N", 0.3262, 0.6053, 0.7765], ["Hf", 0.1495, 0.5947, 0.9136], ["Hf", 0.333, 0.4085, 0.6359], ["O", 0.0532, 0.5392, 0.4961], ["Hf", 0.6843, 0.5715, 0.7826], ["Hf", 0.7692, 0.1795, 0.5602], ["Al", 0.153, 0.6052, 0.5356], ["Al", 0.2109, 0.3059, 0.5514], ["Al", 0.2371, 0.9598, 0.6639], ["O", 0.6896, 0.4198, 0.6562], ["O", 0.5379, 0.9584, 0.8889], ["O", 0.3492, 0.8015, 0.8694], ["Al", 0.8974, 0.5975, 0.719], ["O", 0.0638, 0.5705, 0.7161], ["N", 0.3813, 0.8879, 0.471], ["N", 0.365, 0.0158, 0.7073], ["O", 0.0958, 0.7647, 0.8785], ["N", 0.1252, 0.6402, 0.9802], ["Al", 0.7363, 0.689, 0.6271], ["O", 0.2443, 0.7035, 0.5002], ["O", 0.1912, 0.3811, 0.7774], ["O", 0.1062, 0.1885, 0.5737], ["N", 0.5891, 0.2414, 0.5695], ["N", 0.8743, 0.4538, 0.7564], ["N", 0.2549, 0.1993, 0.5039], ["Al", 0.9454, 0.4851, 0.8157], ["Al", 0.8204, 0.3056, 0.6483], ["Al", 0.5366, 0.3089, 0.8079], ["N", 0.8744, 0.1381, 0.6285], ["O", 0.1432, 0.1259, 0.975], ["O", 0.514, 0.482, 0.9137], ["Al", 0.9788, 0.8127, 0.6703], ["O", 0.098, 0.8649, 0.6349], ["O", 0.0235, 0.7494, 0.5512], ["Hf", 0.0387, 0.0064, 0.7544], ["O", 0.892, 0.384, 0.4614], ["O", 0.8221, 0.5717, 0.839], ["N", 0.8654, 0.9891, 0.7747], ["O", 0.934, 0.7591, 0.948], ["Hf", 0.1509, 0.6859, 0.762], ["O", 0.3582, 0.5664, 0.6747], ["O", 0.5853, 0.6924, 0.8174], ["O", 0.7238, 0.6837, 0.9067], ["O", 0.8756, 0.6711, 0.6647], ["O", 0.8646, 0.9144, 0.6883], ["O", 0.0504, 0.6087, 0.8063], ["N", 0.9681, 0.2799, 0.945], ["Hf", 0.6125, 0.9036, 0.5848], ["Hf", 0.6285, 0.4207, 0.5946], ["Hf", 0.3665, 0.3901, 0.9053], ["N", 0.882, 0.8749, 0.4648], ["Hf", 0.8391, 0.2621, 0.7555], ["O", 0.6227, 0.6312, 0.9961], ["Al", 0.7905, 0.8712, 0.7412], ["O", 0.4042, 0.3518, 0.4706], ["O", 0.5641, 0.1868, 0.8512], ["O", 0.767, 0.222, 0.4987], ["Al", 0.155, 0.0759, 0.5303], ["Hf", 0.9015, 0.72, 0.8837], ["O", 0.2473, 0.5092, 0.8641], ["N", 0.8237, 0.8759, 0.866], ["Hf", 0.4246, 0.7617, 0.8067], ["O", 0.5433, 0.0888, 0.4747], ["Al", 0.6066, 0.656, 0.5306], ["Al", 0.8938, 0.9993, 0.8355], ["Hf", 0.4666, 0.1853, 0.5199], ["Hf", 0.6708, 0.5158, 0.8885], ["Hf", 0.1882, 0.9032, 0.8505], ["Al", 0.4727, 0.053, 0.85], ["O", 0.4582, 0.9585, 0.8019], ["O", 0.1542, 0.2093, 0.8848], ["O", 0.317, 0.0457, 0.871], ["O", 0.1047, 0.0476, 0.6891], ["Hf", 0.0697, 0.1769, 0.6413], ["O", 0.2667, 0.0914, 0.6309], ["Hf", 0.083, 0.3795, 0.721], ["Hf", 0.8651, 0.8409, 0.5319], ["O", 0.3858, 0.3457, 0.8315]]}, "definitions": "The barrier for holes is the channel's valence edge less the insulator's, and that for electrons is the insulator's conduction edge less the channel's. By our own rule, the glass's valence edge passes over one filled level for every 20 anions, which in oxides usually puts it 0.2 to 0.7 eV under the highest, and with nitrogen can put it further. Its conduction edge passes over up to as many empty levels that are spread over fewer than ten atoms.", "run_times": ["r²SCAN and HSE06 on the channel's crystal in our DFT code (8 atoms): 26 s on 16 vCPUs (Intel Xeon).", "melt, quench and vibrations of the glass with PET-MAD, 6 runs (111 atoms): 2,237 to 5,123 s each on 4 vCPUs (AMD EPYC).", "r²SCAN relaxation of the glass in our DFT code, 6 runs (111 atoms): 168 to 415 s each on 16 vCPUs (AMD EPYC, Intel Xeon).", "levels of the glass in our DFT code, once with HSE06 and twice with dielectric-dependent PBE0, 6 runs (111 atoms): 306 to 1,129 s each on 16 vCPUs (AMD EPYC, Intel Xeon).", "melt and quench of the insulator on the channel with PET-MAD, 10 runs (228 atoms): 511 to 2,838 s each on 16 vCPUs (AMD EPYC, Intel Xeon).", "r²SCAN relaxation of the stack in our DFT code, 10 runs (228 atoms): 135 to 395 s each on 16 vCPUs (AMD EPYC, Intel Xeon)."]}